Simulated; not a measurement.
{"material": "amorphous SiO₂/largely crystalline HfO₂ with an oxide layer of 50% Mg and 50% Tm, at 3.6×10¹⁴ cations/cm²", "family": "thinner and thicker dipole layers between amorphous silica and largely crystalline hafnia", "design": {"dopant": "Mg", "codopant": "Tm", "share": 50, "cations": 4}, "added_cations_1e14_per_cm2": {"Mg": 1.81, "Tm": 1.81}, "method": "Learned potentials made this structure. NEP89 quenched the two films, and PET-MAD relaxed them, and then, with every mass set to 25 u, melted the middle of the stack at 5000 K, held it at 3200 K for 4.5 ps, cooled it to 1400 K in 9 ps and then to 100 K, and relaxed it. r²SCAN in our DFT code at 500 eV (PAW, Γ point, dipole correction) then relaxed it for up to 12 steps, towards 0.12 eV/Å. Atoms tagged 0 stayed where the potentials put them, and those tagged 2 moved as one body. The undoped stacks' and crystalline oxides' values were calculated beforehand in our DFT code, with the same PAW files. A threshold shift is the vacuum step of a blank, which is the same stack with a layer of HfO₂, less this stack's. The learned potential is poor for open 4f shells, so it melted Lu in place of Tm, and only the DFT relaxation tells the two apart. There Tm is trivalent, with its 4f electrons held in the core, so their levels are left out of the gap. The blank's layer has as many cations as this one. What HSE06 adds to the blank is taken from a blank with eight. No cell was tested for whether bonds still join the silica to the hafnia.", "check_against_measurements": "At this dose the method failed its check. With La, Al and Y, mean shifts from the blank were 0.165 V off, where predicting no shift gives 0.166, though the three came out in the measured order. From the stack with no layer, which wasn't the check's zero, they were 0.05 V off. The measured values were interpolated or scaled from other doses, and the other elements and quantities are unchecked at this one. Measured with Mg alone, in other stacks: −0.2 V (Ritzenthaler et al., ICICDT 2015) and −0.5 V (Sato et al., VLSI Symposium 2008), both at unknown doses. No measured shift was compared for Tm.", "limits": "There is no silicon channel, gate metal or fixed charge, and the layer was put at the interface by hand. The potentials have no explicit long-range electrostatics. PET-MAD's energies favour large dipoles more than r²SCAN's do, so it probably exaggerates differences between layers. The slab's free faces can set its gap. The melt's height is fixed by an assumed volume for each oxide, which the added thickness mostly repeats.", "note": "This is one small glass. Its step scatters from glass to glass by 0.6 to 1.2 V, depending on the layer, so only the mean of many is a prediction. A state's shares are as our DFT code divides it among the atoms, and another division would give other shares.", "caution": "Some of these results are doubtful; see the notes after them.", "zero_of_the_shifts": "The blank only adds HfO₂ to HfO₂, which should shift nothing, yet its vacuum step lies 0.21 ± 0.05 V from that of the stack with no layer, for an unknown cause. So the zero of these shifts is unsure by about that much, and those from the blank were mostly more negative than the measured ones.", "threshold_shift_of_all_cells_V": {"mean": -0.26, "standard_error": 0.084, "cells": 127, "mean_from_the_stack_with_no_layer": -0.047}, "r2SCAN": {"vacuum_step_hafnia_less_silica_eV": -0.542, "slab_gap_eV": 3.506, "highest_filled_state_shares": {"Si": 0.0, "O": 0.94, "Hf": 0.06, "Mg": 0.0, "Tm": 0.0}, "lowest_empty_state_shares": {"Si": 0.41, "O": 0.58, "Hf": 0.0, "Mg": 0.0, "Tm": 0.01}, "threshold_shift_V": -1.673, "largest_force_left_eV_per_angstrom": 0.224, "dopants": {"Mg": {"effective_coordination_number": 4.06, "oxygen_bond_angstrom": 1.997, "share_of_its_oxygens_on_Si": 0.86, "share_of_its_oxygens_on_Hf": 0.29}, "Tm": {"effective_coordination_number": 5.83, "oxygen_bond_angstrom": 2.227, "share_of_its_oxygens_on_Si": 0.78, "share_of_its_oxygens_on_Hf": 0.44}}, "Si_O_Si_bridges": 39, "oxygens_on_one_Si": 18, "O_O_bonds": 0}, "structure_from_the_learned_potentials": {"cell_angstrom": [10.5, 10.5, 28.0], "elements": "Si O Si Si Si O O Si O O Si O O O O O Si O Si O O O O Si O Si Si O O O O Si O O O Si Si Si O O O Si Si Si Si O Si O O O O O O Si O O Si O O O O O O O O O Si O O Si O O Hf Hf O O O O Hf O Hf O O O O O O O Hf O O O O Hf Hf O O O Hf Hf O O Hf Hf O O O Hf O O O O O O O Hf Hf O Hf O O O O O O O O Hf O Hf O Hf Hf O O Hf O Hf O Hf O Hf Hf O O Mg Tm O O Tm Mg O O", "tags": "000101000001100001110101011000110100001110110110101011000011010011101011212221211122111211212222122122212211221122212211112211121211211221221111111111111", "positions_angstrom": [[4.517, 4.554, 6.382], [3.075, 4.313, 7.075], [4.161, 9.939, 6.399], [8.865, 1.302, 15.495], [8.043, 7.101, 6.465], [4.442, 0.791, 10.375], [4.951, 3.144, 5.725], [3.866, 0.668, 8.88], [1.1, 3.578, 8.742], [8.564, 9.489, 8.83], [5.426, 1.963, 6.742], [0.754, 1.46, 12.169], [1.045, 3.979, 12.493], [9.339, 2.092, 8.47], [1.422, 2.11, 6.635], [8.844, 5.83, 5.868], [1.598, 0.598, 7.215], [3.558, 9.046, 15.152], [4.652, 2.099, 11.352], [7.462, 9.656, 11.245], [9.036, 8.365, 6.527], [4.066, 5.408, 11.886], [6.899, 2.22, 7.308], [8.119, 5.359, 12.903], [2.257, 0.732, 8.694], [5.45, 4.98, 11.094], [8.76, 9.672, 10.412], [7.51, 6.721, 7.962], [4.508, 1.939, 8.096], [8.569, 0.456, 6.573], [9.216, 0.157, 13.464], [0.112, 0.058, 12.656], [5.689, 4.797, 7.489], [6.363, 9.325, 14.818], [2.621, 10.382, 6.18], [6.006, 6.187, 8.261], [9.541, 4.578, 6.584], [8.461, 1.982, 7.089], [4.902, 6.915, 13.861], [5.714, 5.964, 9.829], [10.168, 9.849, 11.116], [9.264, 9.726, 7.363], [3.893, 5.732, 13.473], [1.59, 6.02, 15.469], [1.624, 3.633, 7.189], [3.157, 2.566, 11.734], [1.858, 2.554, 12.722], [5.227, 0.574, 5.927], [6.712, 5.133, 12.098], [0.638, 4.596, 6.324], [7.16, 2.597, 19.008], [5.017, 7.252, 7.54], [1.254, 9.772, 13.475], [4.913, 9.818, 15.444], [9.304, 4.631, 8.217], [4.519, 5.859, 5.391], [5.155, 7.275, 5.914], [0.322, 10.137, 7.408], [6.875, 4.096, 15.342], [5.656, 1.65, 12.554], [6.736, 7.377, 5.53], [7.796, 6.332, 14.122], [4.384, 8.617, 5.492], [4.37, 9.854, 8.039], [9.439, 5.797, 11.964], [9.726, 3.496, 10.653], [10.019, 4.232, 12.074], [8.979, 3.137, 6.067], [2.672, 5.664, 16.635], [10.008, 3.449, 9.102], [2.382, 6.273, 13.981], [8.815, 3.857, 13.136], [3.666, 2.892, 21.089], [2.108, 6.505, 18.54], [8.909, 1.481, 20.604], [3.668, 1.52, 22.563], [1.919, 4.01, 20.787], [3.497, 0.165, 18.659], [0.167, 2.895, 21.084], [5.372, 9.982, 17.015], [5.241, 1.032, 18.494], [10.268, 2.056, 15.294], [5.415, 1.481, 20.603], [3.664, 6.779, 22.534], [0.436, 7.878, 18.776], [0.02, 10.479, 18.655], [6.111, 7.368, 16.646], [1.921, 9.266, 20.775], [5.439, 6.594, 18.5], [4.505, 0.795, 14.938], [7.167, 4.34, 22.607], [1.97, 2.814, 17.064], [3.663, 4.337, 22.609], [0.17, 8.15, 21.055], [5.415, 5.488, 22.173], [8.915, 4.007, 20.792], [1.094, 7.557, 15.829], [3.672, 9.576, 22.593], [8.919, 0.225, 22.181], [6.112, 5.99, 15.16], [5.414, 4.008, 20.797], [0.169, 4.34, 22.602], [7.169, 8.146, 21.059], [10.489, 3.534, 16.763], [0.166, 6.78, 22.527], [5.412, 6.735, 20.581], [3.653, 5.22, 18.929], [0.16, 9.107, 17.123], [5.424, 9.264, 20.778], [1.919, 6.739, 20.577], [8.873, 4.798, 17.053], [5.286, 2.503, 16.985], [7.164, 1.522, 22.564], [0.171, 9.577, 22.593], [0.168, 1.521, 22.554], [8.866, 1.186, 18.607], [3.671, 8.147, 21.057], [7.164, 6.78, 22.536], [7.083, 3.866, 17.384], [3.713, 7.776, 18.857], [0.434, 5.32, 18.312], [8.536, 2.285, 16.902], [8.911, 6.736, 20.578], [7.173, 9.577, 22.598], [6.996, 8.0, 18.924], [5.351, 5.079, 17.051], [3.696, 2.6, 18.997], [1.918, 5.488, 22.166], [7.436, 1.449, 14.756], [7.164, 2.894, 21.09], [0.019, 2.569, 18.786], [7.229, 9.016, 17.132], [8.916, 5.488, 22.168], [2.386, 2.279, 14.173], [7.205, 0.057, 18.522], [5.422, 0.226, 22.182], [1.922, 1.483, 20.602], [9.113, 6.286, 18.418], [8.919, 9.265, 20.776], [1.922, 0.226, 22.179], [0.531, 4.864, 15.361], [3.692, 3.869, 17.448], [1.84, 1.176, 18.397], [8.952, 7.828, 17.095], [7.208, 5.423, 18.751], [2.456, 0.538, 14.965], [5.518, 2.607, 14.591], [4.429, 4.526, 14.425], [5.314, 3.426, 10.64], [7.076, 0.013, 13.203], [2.155, 8.281, 14.222], [1.539, 10.488, 16.648], [8.966, 10.337, 16.384]]}, "structure_after_r2SCAN": {"cell_angstrom": [10.5, 10.5, 28.0], "elements": "Si O Si Si Si O O Si O O Si O O O O O Si O Si O O O O Si O Si Si O O O O Si O O O Si Si Si O O O Si Si Si Si O Si O O O O O O Si O O Si O O O O O O O O O Si O O Si O O Hf Hf O O O O Hf O Hf O O O O O O O Hf O O O O Hf Hf O O O Hf Hf O O Hf Hf O O O Hf O O O O O O O Hf Hf O Hf O O O O O O O O Hf O Hf O Hf Hf O O Hf O Hf O Hf O Hf Hf O O Mg Tm O O Tm Mg O O", "tags": "000101000001100001110101011000110100001110110110101011000011010011101011212221211122111211212222122122212211221122212211112211121211211221221111111111111", "positions_angstrom": [[4.517, 4.554, 6.382], [3.075, 4.313, 7.075], [4.161, 9.939, 6.399], [8.63, 1.165, 15.203], [8.043, 7.101, 6.465], [4.368, 0.809, 10.385], [4.951, 3.144, 5.725], [3.866, 0.668, 8.88], [1.1, 3.578, 8.742], [8.564, 9.489, 8.83], [5.426, 1.963, 6.742], [0.552, 1.478, 12.272], [0.91, 3.958, 12.575], [9.339, 2.092, 8.47], [1.422, 2.11, 6.635], [8.844, 5.83, 5.868], [1.598, 0.598, 7.215], [3.254, 8.991, 15.087], [4.457, 2.21, 11.245], [7.206, 9.887, 11.131], [9.036, 8.365, 6.527], [3.861, 5.476, 11.72], [6.899, 2.22, 7.308], [7.91, 5.246, 12.891], [2.257, 0.732, 8.694], [5.272, 5.01, 11.011], [8.556, 9.777, 10.406], [7.51, 6.721, 7.962], [4.508, 1.939, 8.096], [8.569, 0.456, 6.573], [8.94, 0.224, 13.567], [-0.155, 0.105, 12.737], [5.689, 4.797, 7.489], [6.2, 9.078, 14.718], [2.621, 10.382, 6.18], [6.006, 6.187, 8.261], [9.541, 4.578, 6.584], [8.461, 1.982, 7.089], [4.603, 6.938, 13.724], [5.679, 6.032, 9.818], [9.9, 9.917, 11.229], [9.264, 9.726, 7.363], [3.599, 5.762, 13.303], [1.275, 5.92, 15.307], [1.624, 3.633, 7.189], [2.926, 2.561, 11.624], [1.729, 2.532, 12.738], [5.227, 0.574, 5.927], [6.516, 5.022, 12.046], [0.638, 4.596, 6.324], [6.81, 2.466, 18.79], [5.017, 7.252, 7.54], [0.962, 9.761, 13.516], [4.714, 9.618, 15.212], [9.304, 4.631, 8.217], [4.519, 5.859, 5.391], [5.155, 7.275, 5.914], [0.322, 10.137, 7.408], [6.537, 4.033, 15.144], [5.509, 1.909, 12.418], [6.736, 7.377, 5.53], [7.528, 6.256, 14.064], [4.384, 8.617, 5.492], [4.37, 9.854, 8.039], [9.262, 5.743, 12.014], [9.71, 3.505, 10.647], [9.884, 4.2, 12.112], [8.979, 3.137, 6.067], [2.371, 5.557, 16.451], [10.008, 3.449, 9.102], [2.074, 6.246, 13.822], [8.632, 3.751, 13.086], [3.347, 2.759, 20.905], [1.774, 6.427, 18.352], [8.59, 1.348, 20.42], [3.349, 1.387, 22.38], [1.6, 3.877, 20.603], [3.202, 0.059, 18.472], [-0.152, 2.762, 20.9], [5.099, 10.005, 16.75], [4.937, 0.94, 18.305], [10.045, 1.963, 15.144], [5.096, 1.348, 20.419], [3.345, 6.647, 22.35], [0.09, 7.768, 18.612], [-0.291, 10.377, 18.502], [5.711, 7.293, 16.51], [1.602, 9.134, 20.591], [5.105, 6.465, 18.334], [4.527, 0.45, 14.295], [6.848, 4.208, 22.424], [1.648, 2.709, 16.923], [3.344, 4.205, 22.425], [-0.15, 8.017, 20.871], [5.096, 5.355, 21.989], [8.596, 3.874, 20.608], [0.79, 7.45, 15.718], [3.353, 9.443, 22.409], [8.6, 0.092, 21.997], [5.787, 5.935, 15.016], [5.095, 3.875, 20.613], [-0.15, 4.207, 22.418], [6.85, 8.014, 20.876], [10.167, 3.437, 16.622], [-0.153, 6.647, 22.343], [5.093, 6.602, 20.397], [3.298, 5.118, 18.762], [-0.175, 9.035, 16.972], [5.105, 9.132, 20.594], [1.6, 6.607, 20.393], [8.554, 4.73, 16.857], [4.89, 2.366, 16.734], [6.845, 1.389, 22.381], [-0.148, 9.445, 22.409], [-0.151, 1.388, 22.37], [8.542, 1.089, 18.4], [3.352, 8.014, 20.873], [6.845, 6.647, 22.352], [6.801, 3.759, 17.179], [3.394, 7.665, 18.676], [0.112, 5.223, 18.122], [8.286, 2.216, 16.708], [8.592, 6.603, 20.394], [6.854, 9.444, 22.415], [6.697, 7.856, 18.741], [5.024, 4.957, 16.878], [3.416, 2.49, 18.822], [1.599, 5.355, 21.982], [7.102, 1.401, 14.673], [6.845, 2.761, 20.906], [-0.308, 2.465, 18.619], [6.92, 8.916, 16.962], [8.597, 5.355, 21.984], [2.434, 2.183, 14.12], [6.895, -0.071, 18.356], [5.102, 0.093, 21.998], [1.603, 1.351, 20.418], [8.779, 6.198, 18.24], [8.6, 9.132, 20.592], [1.603, 0.093, 21.995], [0.216, 4.77, 15.184], [3.35, 3.772, 17.294], [1.53, 1.056, 18.232], [8.632, 7.74, 16.91], [6.886, 5.291, 18.556], [2.246, 0.381, 14.847], [5.107, 2.565, 14.493], [4.124, 4.539, 14.222], [5.027, 3.514, 10.433], [6.575, 0.059, 13.15], [1.836, 8.215, 14.165], [1.246, 10.373, 16.497], [8.681, 10.265, 16.237]]}, "notes_on_the_results": {"known_limit": "Where our DFT code holds a lanthanide's 4f shell in the core, it uses pslibrary's PAW files with an added f projector. That projector was set by agreement with VASP, so a repeat in VASP isn't wholly independent. "}, "run_times": ["melt and quench of 2 cells with the learned potential PET-MAD, 64 runs (153 atoms): 1,889 to 3,567 s each on 4 vCPUs (AMD EPYC, Intel Xeon).", "r²SCAN relaxation in our DFT code, 128 runs (153 atoms): 100 to 646 s each on 16 vCPUs (AMD EPYC, Intel Xeon).", "HSE06 single point in our DFT code, 4 runs (153 atoms): 414 to 759 s each on 16 vCPUs (AMD EPYC)."]}